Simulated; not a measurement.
{"property": "adsorption energy", "adsorbate": "SiF4", "adsorbate_name": "silicon tetrafluoride", "adsorbate_formula": "F4Si", "surface": "amorphous SiO₂ with 4.1 OH per nm²", "series": ["Adsorption of the compounds SiX4 on amorphous SiO₂ with 4.1 OH per nm², changing the ligands", "Adsorption of the compounds MF4 on amorphous SiO₂ with 4.1 OH per nm², changing the central atom M", "Adsorption of SiF4 on hydroxylated amorphous oxides, changing the oxide", "Adsorption of SiF4 on hydroxylated SiO₂, changing its form and face", "Adsorption of SiF4 on the metals, nitrides and oxides that meet in selective deposition, changing the surface", "Adsorption of SiF4 on amorphous SiO₂, changing how the surface is ended"], "definition": "The energy of the slab with one adsorbate, less those of the relaxed clean slab and the free adsorbate, so that a negative one means binding. It has no zero-point, thermal or spin–orbit term.", "method": "Plane-wave PAW DFT, with a dipole correction and Gaussian smearing of 0.01 eV, extrapolated to none. r²SCAN+rVV10 relaxed the slabs at a cutoff of 570 eV with the Γ point. rev-vdW-DF2, RPBE-D3, HSE06-D3 and ωB97M-V are self-consistent single points on those structures, at 510 eV (570 for ωB97M-V). D3 is the dftd3 library's, with zero damping for RPBE and Becke–Johnson damping for HSE06. The free adsorbate is in a box, at Γ. The DFT code's cutoffs are the middle of a smooth edge, and its single points have its search for lower electronic states. The slab's runs have no spin, and that with the adsorbate was tested for a magnetic state.", "slab": "The slab was cut from a glass that the learned potential PET-MAD-S 1.6 quenched from the melt, and that r²SCAN+rVV10 relaxed to zero stress. Its lower part is held, and the cut bonds there are capped with H or OH. That potential chose which silanols to condense, and annealed the top, and r²SCAN+rVV10 then chose among several forms. Its cell has 60 O, 29 Si and 12 H, and one adsorbate on one side, which is 0.69 per nm².", "search": "The learned potential PET-MAD with D3 and another learned potential proposed poses from 208 starts and 48 further moves. DFT took a few steps in 10 trials, and went on to relax 4. The search was for the whole molecule, and didn't look for its reactions, whose products may lie much lower. Starts were put in contact, so a barrier may lie between the gas and a structure here.", "known_errors": "Against 14 measured energies of small molecules on hydroxylated silica, r²SCAN+rVV10 failed our check. It missed them by 0.51 eV on average (95% of their mean), mostly binding too strongly, and changes between like cases by 0.30 eV (326%). The other methods' errors in the energies were 83% in rev-vdW-DF2, 78% in RPBE-D3, 101% in HSE06-D3 and 93% in ωB97M-V. All but one of those cases set a powder against the best site of a small patch of glass, which has deep hollows and strained Si. They leave out additions across a Si–O bond, by a rule made after the first results. On quartz, the one crystal, r²SCAN+rVV10's error was 5%. None of those adsorbates had F or Si. In 76 adsorptions of molecules on silicon and, less often, its oxide and nitride, mostly weak ones, the mean differences from our values corrected to CCSD(T) were 8% (0.05 eV) for r²SCAN+rVV10, 10% for rev-vdW-DF2, 12% for ωB97M-V, 15% for RPBE-D3 and 17% for HSE06-D3. In 70 random cases, two searches that were at least as thorough as this one differed by over 0.05 eV in five (by up to 1.2 eV, or about 50%), and in a sixth only one of them found a minimum with the molecule whole. So a lower structure is missed in a few per cent or more. In 25 cases, 1.3 to 2 times the area moved the energy by 0.02 eV on average (1%), and 0.19 at most. In 27 cases on nine crystalline faces, a slab half as thick again moved it by 0.01 eV on average (1%) and 0.08 at most, but on rutile TiO₂(110) the thickness moved it by up to 0.3 eV (12%). ", "notes": ["This is one patch of 1.5 nm² of one glass, whose sites differ from each other and from other patches'. It has strained small rings, and hollows about 5 Å deep.", "The energies here count from a higher, metastable form."], "adsorption_energy_eV": {"r²SCAN+rVV10": -0.53, "rev-vdW-DF2": -0.41, "RPBE-D3": -0.4, "HSE06-D3": -0.49, "ωB97M-V": -0.51}, "agreement": "The 5 functionals agree on the sign. They span 0.13 eV, or 25% of r²SCAN+rVV10's value.", "log10_of_the_desorption_rate_per_s": {"about": "Only an estimate, which takes the binding energy for the barrier. Its prefactor of 1e16 per second is assumed, and could be off by two or three powers of ten. Each 0.1 eV of error in the energy is about another, and r²SCAN+rVV10 mostly binds too strongly, so the true rate is probably higher, and may lie outside the range. A reaction may come first.", "150 °C": {"r²SCAN+rVV10": 10, "range_over_the_functionals": [10, 11]}, "300 °C": {"r²SCAN+rVV10": 11, "range_over_the_functionals": [11, 12]}}, "in_r²SCAN+rVV10": {"geometry": {"about": "A bond here is a distance within 0.4 Å of the sum of two covalent radii, or 0.3 Å with H.", "binding": "No atom of it is within bonding distance of the surface, and it has no ordinary hydrogen bond.", "pair_that_comes_nearest_to_a_bond_ang": {"adsorbate Si to surface O": 3.05}, "height_of_its_lowest_F_over_the_outermost_O_ang": -2.06, "its_most_changed_bonds_free_and_adsorbed_ang": {"Si–F": [[1.559, 1.571], [1.559, 1.561], [1.559, 1.56], [1.559, 1.558]]}, "largest_move_in_the_slab_but_for_H_ang": {"O": 0.09}, "shortest_distance_to_its_periodic_images_ang": 9.73}, "parts_of_the_energy_eV": {"straining_the_slab": 0.01, "straining_the_adsorbate": 0.02, "joining_the_two_in_those_shapes": -0.56}, "rVV10's_term_within_the_whole_eV": -0.25, "bader_charges_e": {"net_on_the_adsorbate's_atoms": -0.03}, "dipole_of_the_free_adsorbate_debye": 0.0, "shift_of_the_vacuum_level_on_adsorption_eV": -0.02, "vibrations": {"about": "Harmonic and unscaled. The slab is fixed. Modes against the surface are rough, and those under 100 cm⁻¹ aren't listed.", "free_per_cm": [1028, 1026, 1025, 790, 381, 380, 380, 260, 259], "adsorbed_per_cm": [1028, 1024, 980, 782, 380, 376, 365, 266, 262], "change_of_zero_point_energy_on_adsorption_eV": 0.02}, "other_relaxed_structures": [{"binding": "No atom of it is within bonding distance of the surface, and it has no ordinary hydrogen bond.", "energy_from_the_same_zero_eV": -0.47}, {"binding": "No atom of it is within bonding distance of the surface. It accepts 1 hydrogen bond.", "energy_from_the_same_zero_eV": -0.46}], "structure": {"about": "In Å, from the slab's nearest atom, with z along the outward normal.", "cell_ang": [[12.048, 0.0, 0.0], [-0.184, 12.041, 0.0], [0.0, 0.0, 28.0]], "adsorbate": ["Si -3.14 2.26 -0.52", "F -4.54 1.59 -0.34", "F -2.19 1.65 0.55", "F -2.61 1.94 -1.96", "F -3.31 3.80 -0.32"], "nearest_atoms_of_the_slab": ["H 0.00 0.00 0.00", "O -0.42 3.65 -0.74", "O -5.54 3.51 -2.38", "O -5.25 5.85 -1.23", "H -0.51 4.59 -0.96", "O -3.38 3.36 -4.53", "H -7.63 1.11 -0.08", "O 0.86 1.38 -0.51", "O 0.45 2.37 -2.95", "O -1.11 4.32 -3.60", "O -0.23 -0.94 0.10", "O -2.94 6.99 -1.15", "O -5.82 0.90 -3.44", "O -3.55 5.57 -3.24", "Si -4.14 6.60 -2.14", "Si -6.34 4.79 -1.73", "Si 0.74 2.74 -1.38", "Si -2.55 4.73 -4.19", "Si -6.33 2.45 -3.35", "O -0.39 -0.92 -2.56", "O -7.35 4.09 -0.67", "Si 0.14 3.41 -4.13", "O -8.42 1.64 -0.25"]}}, "orbital_levels_from_the_vacuum_eV": {"about": "A thin slab's edges differ from a thick crystal's, and may be those of either face. An empty level within 1.2 eV of the vacuum is left out.", "r²SCAN+rVV10": {"clean_slab_over_the_whole_zone": {"highest_filled": -8.15, "lowest_empty": -1.94}, "free_adsorbate": {"highest_filled": -11.15}, "with_the_adsorbate_on_the_mesh": {"highest_filled": -8.14, "lowest_empty": -1.94, "shares_of_those_on_the_adsorbate": [0.0, 0.05]}}, "HSE06": {"clean_slab_over_the_whole_zone": {"highest_filled": -9.09, "lowest_empty": -1.75}, "free_adsorbate": {"highest_filled": -12.4}, "with_the_adsorbate_on_the_mesh": {"highest_filled": -9.07, "lowest_empty": -1.74, "shares_of_those_on_the_adsorbate": [0.0, 0.06]}}}, "runs_below": "They are those on the slab with its adsorbate, and any that ran out of memory. The references' had like inputs, and are left out with their warnings. The first steps were stopped after six on purpose, which the DFT code can call a failure.", "run_times": ["relaxations with a learned potential, and not DFT (106 atoms): 34 s on one shared H100.", "search for poses with the learned potential PET-MAD-S 1.6.0 and D3 (106 atoms): 2,657 s on 16 vCPUs (AMD EPYC).", "r²SCAN+rVV10 first steps from several poses in the DFT code, 3 runs (106 atoms): 95 to 358 s each on 8 vCPUs (AMD EPYC, Intel Xeon).", "r²SCAN+rVV10 relaxation, 4 runs (106 atoms): 37 to 158 s each on 8 vCPUs (AMD EPYC).", "r²SCAN+rVV10 forces at displaced structures, for vibrations, in the DFT code (106 atoms): 961 s on 8 vCPUs (AMD EPYC).", "r²SCAN+rVV10 single point, 3 runs (106 atoms): 159 to 244 s each on 8 vCPUs (Intel Xeon).", "rev-vdW-DF2 and RPBE single points (106 atoms): 23 s on 8 vCPUs (AMD EPYC).", "HSE06 single point (106 atoms): 11 s on one H200.", "ωB97M-V single point (106 atoms): 15 s on one H200."]}